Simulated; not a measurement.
{"what": "The least recoil energy that knocks Cl off a surface, as in sputtering and in the ion step of plasma atomic layer etching", "surface": "Si₀.₅Ge₀.₅(100)-(2×1), with one Cl on each dimer atom", "kick": "It's given to the Cl atom, 25° from the outward normal, towards one azimuth that was drawn at random from those with no atom straight ahead.", "series": "Other records change the material, its ending, the modifier, its coverage, the kicked atoms or the angle.", "method": "Born–Oppenheimer molecular dynamics in plane-wave PAW DFT, with r²SCAN in VASP, a cutoff of 400 eV and no dipole correction. It has a shifted 2×2 mesh, Gaussian smearing of 0.08 eV, whose free energy it follows, and the PAW files Cl, Ge, H and Si.", "search": "The kicked atoms are given one common velocity, and the rest start still, at 0 K. Velocity Verlet moves them on VASP's forces, with no thermostat and a time step that keeps each move under about 0.1 Å. As bonds stretch, the electrons are solved again from spin-polarised starts, and a lower state is taken. A trial near the threshold then goes back to about where that state became the lower. The energy that it still gains is added to the outward motion of the kicked atoms and their ligands. A trial ends once the leading atom has turned back, or has come clear, with whatever it carries, by 2.5 Å more than the covalent radii's sum and at least 4 Å, or by 0.8 Å less once it's over the whole slab and pulled by under 0.2 eV/Å. One that does neither in 1.6 ps or 700 steps, or that nears the slab's next image, counts as not leaving. One that is clear counts as leaving if it has energy to spare. That is its kinetic energy along the normal, less the binding that remains and the numerical drift of the total energy, of which a hot molecule, or one with atoms that weren't kicked, is charged only its rise's share. The binding comes from the slab and the fragment calculated apart, each neutral and as it stands. Kicks are tried until one that takes it off and one that doesn't lie within 6%. That assumes that a stronger kick never does less, which can fail where the atom runs into others or can take them with it. Where that seemed likely, a weaker kick was tried too.", "limits": "This is one site and one direction, and counts only the first flight. What leaves is taken to be neutral, and the electrons stay in their lowest state that was found. Their total spin is free to change, which a real flight may be too quick for, and would then cost more. There are no vibrations, which would spread the threshold, and no spin–orbit coupling, which would lower it for a heavy open-shell atom. It isn't the ion energy at which sputtering begins, since an ion passes on only part of its energy, and that has to be turned outwards.", "check_against_measurements": "Three thresholds in r²SCAN were checked against electron-beam damage. A threshold's largest part is the energy to free an atom, which was checked by 24 elements' cohesive energies, without zero-point or spin–orbit terms. In r²SCAN those are a mean of 0.36 eV (6%) off, and the differences between elements 0.51 eV (25%), of which 94% have the right sign. The three thresholds meet the marks that were set beforehand, and those differences miss theirs, of 20%. Neither check has a surface of this sort, so it's unchecked.", "slab": "Cl₈Ge₂₈H₁₆Si₂₈, over 122 Å². The slab was cut from the bulk crystal, with 7 atomic layers and an H-capped back. The lowest 2 layers and their H are held. The alloy is one random arrangement, with each layer half Ge and every dimer Si–Ge, whereas Ge gathers at a real face. Its lattice is r²SCAN+rVV10's, from our DFT code. Its free atoms were relaxed in r²SCAN in VASP, to a largest force of 0.04 eV/Å.", "threshold_in_r²SCAN": {"eV": 4.46, "between_eV": [4.338, 4.577], "found": "where the spare energy vanishes, by interpolation", "the_Cl_leaves_just_above_it_as": "Cl", "ratio_to_the_frozen_removal_energy": 1.26}, "the_kicked_atoms": {"about": "In r²SCAN, before the kick. Bonds are judged by distance, up to 1.25 times the covalent radii's sum, but none is counted between a compound's cations, and only one for an H on a non-metal. Bader's charges scatter by about 0.1 e between like atoms, and divide a bond between the host's own atoms unreliably.", "kicked_mass_Da": 35.5, "depth_of_the_Cl_under_the_highest_atom_Å": 0.0, "bonds_to_the_rest_Å": {"Cl–Ge": [2.17]}, "Bader_charges_e": {"the_kicked_Cl": -0.51, "mean_of_the_atoms_that_hold_it": {"Ge": 0.4}}, "the_slab's_gap_on_these_k_points_eV": 1.51}, "frozen_removal_energy": {"about": "The energy to take the kicked atoms far away with every atom frozen, theirs and the slab's, as single points on the r²SCAN structure. The slab and the free atoms are each neutral, and each the lowest that a few starting spins led to. The other methods start from r²SCAN's electronic states, and only rVV10 has long-range dispersion. Nothing relaxes, so it's more than a desorption energy.", "eV": {"r²SCAN": 3.55, "r²SCAN+rVV10": 3.67, "PBEsol": 3.8, "RPBE": 3.27, "HSE06": 3.54}, "the_methods": "agree that it costs energy", "spread_eV": 0.53, "spread_%_of_r²SCAN's": 15.0, "moments_in_r²SCAN_μB": {"free Cl": 1, "the slab that is left": 1.0}}, "trials_in_r²SCAN": [{"kick_eV": 4.338, "outcome": "Cl comes clear, but would fall back", "after_fs": 236, "steps_calculated": 69, "highest_rise_Å": 3.49, "kinetic_energy_along_the_normal_eV": 0.11, "binding_that_remains_eV": 0.2, "spare_eV": -0.1, "gained_by_changes_of_spin_state_eV": 0.04, "drift_of_the_total_energy_%_of_the_kick": 0.2}, {"kick_eV": 4.577, "outcome": "Cl leaves", "after_fs": 170, "steps_calculated": 54, "highest_rise_Å": 3.4, "kinetic_energy_along_the_normal_eV": 0.29, "binding_that_remains_eV": 0.2, "spare_eV": 0.09, "gained_by_changes_of_spin_state_eV": 0.04, "drift_of_the_total_energy_%_of_the_kick": 0.1}, {"kick_eV": 4.916, "outcome": "Cl leaves", "after_fs": 134, "steps_calculated": 51, "highest_rise_Å": 3.33, "kinetic_energy_along_the_normal_eV": 0.57, "binding_that_remains_eV": 0.2, "spare_eV": 0.37, "gained_by_changes_of_spin_state_eV": 0.02, "drift_of_the_total_energy_%_of_the_kick": 0.0}, {"kick_eV": 5.821, "outcome": "Cl leaves", "after_fs": 91, "steps_calculated": 42, "highest_rise_Å": 3.07, "kinetic_energy_along_the_normal_eV": 1.34, "binding_that_remains_eV": 0.21, "spare_eV": 1.12, "gained_by_changes_of_spin_state_eV": 0.05, "drift_of_the_total_energy_%_of_the_kick": 0.1}], "the_slowest_flight_that_left": {"about": "In r²SCAN, after the kick of 4.577 eV. The rise, the kinetic energy and the pull are along the normal, for the centre of mass of the kicked atoms with any ligands that hung on them, less any that have broken away. Their moment is that within the PAW spheres, which hold only part of it.", "columns": ["fs", "rise_Å", "kinetic_energy_eV", "the_cell's_potential_energy_eV", "pull_back_eV_per_Å", "moment_μB"], "rows": [[12.35, 0.53, 2.9, 0.77, 2.37, 0.0], [27.36, 1.06, 1.71, 1.85, 2.01, 0.0], [45.75, 1.54, 0.9, 2.69, 1.36, 0.0], [72.04, 2.03, 0.51, 3.27, 0.46, 0.45], [102.73, 2.5, 0.38, 3.44, 0.15, 0.51], [142.47, 3.04, 0.32, 3.59, 0.08, 0.53]], "hardest_pull_eV_per_Å": 2.38, "at_a_rise_of_Å": 0.61, "as_Cl_comes_clear": {"angle_from_the_normal_deg": 54, "kinetic_energy_of_its_sideways_motion_eV": 0.55, "kinetic_energy_of_the_slab_eV": 0.12, "largest_move_of_an_atom_of_the_slab_Å": 0.44}}, "least_energy_of_a_particle_that_could_give_the_kick": {"about": "By the kinematics of one elastic head-on collision, from the r²SCAN threshold. They hold only for one direct hit from behind the atom, as by an electron that has crossed a thin foil, and aren't thresholds for a plasma's ions.", "an_ion_eV": {"He": 12.2, "Ne": 4.83, "Ar": 4.48, "Kr": 5.34, "Xe": 6.66}, "an_electron_keV": 67.6}, "tests_of_the_method": {"The frozen removal energy in r²SCAN on a Γ-centred 3×3 mesh": {"eV": 3.55, "difference_eV": 0.0, "difference_%": 0.0}}, "structure": {"about": "In Å, with atoms counted from 0.", "cell": [[11.067, 0.0, 0.0], [0.0, 11.067, 0.0], [0.0, 0.0, 25.2]], "symbols": ["Si", "Si", "Ge", "Si", "Ge", "Si", "Ge", "Ge", "Ge", "Si", "Ge", "Si", "Si", "Si", "Ge", "Ge", "Si", "Ge", "Ge", "Si", "Ge", "Si", "Si", "Ge", "Si", "Ge", "Si", "Ge", "Si", "Ge", "Ge", "Si", "Ge", "Si", "Si", "Ge", "Si", "Ge", "Ge", "Si", "Ge", "Si", "Si", "Ge", "Ge", "Ge", "Si", "Si", "Si", "Ge", "Si", "Ge", "Si", "Ge", "Si", "Ge", "H", "H", "H", "H", "H", "H", "H", "H", "H", "H", "H", "H", "H", "H", "H", "H", "Cl", "Cl", "Cl", "Cl", "Cl", "Cl", "Cl", "Cl"], "positions": [[8.3, 5.533, 2.954], [0.0, 8.3, 2.954], [8.3, 0.0, 2.954], [0.0, 2.767, 2.954], [2.767, 5.533, 2.954], [5.533, 8.3, 2.954], [2.767, 0.0, 2.954], [5.533, 2.767, 2.954], [9.683, 4.15, 4.337], [1.383, 6.917, 4.337], [9.683, 9.683, 4.337], [1.383, 1.383, 4.337], [4.15, 4.15, 4.337], [6.917, 6.917, 4.337], [4.15, 9.683, 4.337], [6.917, 1.383, 4.337], [0.048, 5.514, 5.697], [2.753, 8.28, 5.735], [0.002, 0.044, 5.757], [2.724, 2.806, 5.667], [5.536, 5.533, 5.717], [8.258, 8.3, 5.681], [5.546, 11.048, 5.709], [8.331, 2.743, 5.78], [1.365, 4.125, 7.12], [4.163, 6.923, 7.209], [1.401, 9.703, 7.06], [4.114, 1.383, 6.987], [6.938, 4.165, 7.062], [9.659, 6.897, 6.987], [6.904, 9.665, 7.156], [9.715, 1.402, 7.216], [2.729, 5.492, 8.589], [5.537, 8.306, 8.631], [2.768, 11.055, 8.376], [5.537, 2.774, 8.367], [8.278, 5.54, 8.375], [11.054, 8.321, 8.365], [8.338, 11.06, 8.613], [0.035, 2.765, 8.564], [4.219, 4.099, 9.932], [6.969, 6.846, 9.847], [4.104, 9.768, 9.846], [6.834, 1.415, 9.926], [9.654, 4.227, 9.862], [1.295, 6.963, 9.918], [9.774, 9.629, 9.896], [1.434, 1.296, 9.824], [6.038, 5.096, 11.123], [8.815, 7.779, 11.086], [5.014, 0.444, 11.127], [7.759, 3.326, 11.128], [10.549, 6.035, 11.148], [2.246, 8.88, 11.09], [0.48, 10.609, 11.078], [3.271, 2.182, 11.109], [7.489, 4.716, 2.039], [9.122, 6.337, 2.039], [0.82, 9.111, 2.042], [10.248, 7.492, 2.04], [7.464, 10.232, 2.009], [9.13, 0.837, 2.006], [10.255, 1.961, 2.027], [0.814, 3.578, 2.035], [3.593, 6.368, 2.0], [1.926, 4.693, 2.019], [6.348, 9.117, 2.04], [4.722, 7.494, 2.027], [1.931, 10.231, 2.012], [3.596, 0.844, 2.008], [6.37, 3.603, 2.013], [4.704, 1.918, 2.013], [5.554, 5.623, 13.038], [8.259, 8.315, 13.113], [5.497, 11.002, 13.046], [8.271, 2.845, 13.179], [11.012, 5.539, 13.074], [2.754, 8.396, 13.142], [11.05, 0.068, 12.993], [2.718, 2.684, 13.144]], "held_atoms": [0, 1, 2, 3, 4, 5, 6, 7, 8, 9, 10, 11, 12, 13, 14, 15, 56, 57, 58, 59, 60, 61, 62, 63, 64, 65, 66, 67, 68, 69, 70, 71], "kicked_atoms": [75], "direction_of_the_kick": [-0.353, 0.233, 0.906], "moves_of_over_0.2_Å_by_the_end_of_the_trial_at_4.577_eV": {"Ge 43": [0.07, 0.08, 0.2], "Ge 44": [-0.11, -0.1, 0.23], "Si 48": [-0.08, 0.07, 0.19], "Ge 51": [-0.07, 0.04, 0.35], "Cl 72": [-0.31, 0.31, 0.03], "Cl 75": [-2.63, 1.83, 3.4]}}, "run_times": ["r²SCAN relaxation in VASP (80 atoms): 343 s on 32 vCPUs (AMD EPYC).", "single point in VASP (r²SCAN), 8 runs (79 to 80 atoms): 155 to 437 s each on 32 vCPUs (AMD EPYC, Intel Xeon).", "single points of a free atom or molecule in VASP, in several spin states (r²SCAN) (1 atoms): 31 s on 16 vCPUs (AMD EPYC).", "a leg of a r²SCAN trajectory in VASP, 8 runs (80 atoms): 2,051 to 4,793 s each on 32 vCPUs (AMD EPYC, Intel Xeon).", "single points in VASP (r²SCAN, r²SCAN+rVV10, PBEsol, RPBE), 2 runs (79 to 80 atoms): 172 to 244 s each on 32 vCPUs (AMD EPYC).", "single points of a free atom or molecule in VASP, in several spin states (r²SCAN, r²SCAN+rVV10, PBEsol, RPBE) (1 atoms): 41 s on 16 vCPUs (AMD EPYC).", "r²SCAN single point in VASP, with Bader's charges by critic2 (80 atoms): 169 s on 32 vCPUs (AMD EPYC).", "single points in VASP (r²SCAN, HSE06), 2 runs (79 to 80 atoms): 999 to 1,816 s each on 32 vCPUs (AMD EPYC).", "single points of a free atom or molecule in VASP, in several spin states (r²SCAN, HSE06) (1 atoms): 42 s on 16 vCPUs (Intel Xeon)."]}